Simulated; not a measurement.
{"formula": "Ca3Ga3TaSi2O14", "space_group": "P321", "property": "the elastic constants, and the bulk, shear and Young's moduli", "method": {"name": "small strains, starting from the crystal as relaxed in r²SCAN", "program": "our DFT code", "run_in": "r²SCAN", "as_run": ["Our DFT code strained the relaxed crystal, in r²SCAN."], "in_general": "The cell is strained slightly along each independent direction, its atoms are relaxed, and the elastic constants are read from the stresses, in the ground state's own method and magnetic order. The moduli are Hill's means for a dense polycrystal at 0 K. They say how a perfect crystal gives at first, and nothing of when it yields or breaks. Our DFT code, VASP or ABINIT gives the forces and stresses, and our own scripts fit the constants to them. Outside our DFT code they also relax the atoms, and they correct VASP's stress for its cutoff."}, "notes": ["Our DFT code strained the relaxed crystal, in r²SCAN."], "structure": {"cell": {"a": 8.105, "c": 4.978}, "sites": [["Ca", "3e", 0.4234, 0, 0], ["Ga", "3f", 0.7448, 0, 0.5], ["Ta", "1a", 0, 0, 0], ["Si", "2d", "1/3", "2/3", 0.5511], ["O", "2d", "1/3", "2/3", 0.2304], ["O", "6g", 0.0846, 0.2252, 0.2361], ["O", "6g", 0.1554, 0.679, 0.6903]], "relaxed_in": "r²SCAN", "starting_structure": "a measured one from the Crystallography Open Database"}, "values": {"bulk_modulus_in_GPa": 113, "shear_modulus_in_GPa": 41, "Young's_modulus_in_GPa": 110}, "notes_on_the_results": {"notes": ["Elastic constants in GPa (atoms relaxed under strains of about 1%, x along a and y in the plane of a and b): C₁₁ = 160, C₁₂ = 77.8, C₁₃ = 80.5, C₃₃ = 230, C₄₄ = 33.0, C₁₄ = −0.5.", "A polycrystal, by Hill's mean: bulk modulus 113 GPa, shear modulus 41.1 GPa, Young's modulus 110 GPa, Poisson's ratio 0.34."]}, "run_times": {"this_calculation": ["Our DFT code, r²SCAN relaxation in a fixed cell for the elastic constants, 5 runs (23 atoms, 72 k-points): from 7 s (1 step) to 2.8 min (12 steps) on 16 vCPUs, summing to 7.2 min."]}}